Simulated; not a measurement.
{"formula": "Cs2(UO2)2(SeO4)3", "space_group": "P-42_1m", "property": "effective masses", "method": {"name": "r²SCAN without spin–orbit coupling or phonons, as the bare bands' conductivity masses, averaged over each edge's carriers at 300 K", "program": "The DFT code and BoltzTraP2 26.3.1"}, "notes": ["A carrier's mass is the harmonic mean over directions.", "The distance to the next band is the least at one k-point, among the states within 0.1 eV of the edge.", "A density-of-states mass gives the effective density of states at 300 K, and can lie under the conductivity mass where a band isn't parabolic.", "Values are capped at 50 mₑ. A heavier mass is only rough, and the interpolation's noise can make it far too light.", "In reality an actinide's 5f bands are much changed by spin–orbit coupling and by correlation, which are left out, so the figures for any edge that is made of them are only a rough guide.", "Coordinates of k are in the reciprocal axes of the conventional cell.", "The remaining notes are on the crystal's structure and ground state.", "Where empty 5f levels set the gap, that in r²SCAN can be far narrower than a hybrid functional's, and we haven't tested it against measurement.", "With spin–orbit coupling a gap in r²SCAN is usually too narrow, so it needn't be nearer the real one than the gap without."], "caution": "Some of these results are doubtful; see the notes after them.", "values": {"electron_mass_mₑ": "over 50", "electron_masses_by_direction_mₑ": {"in the ab plane": "over 50", "along c": "over 50"}, "electron_density_of_states_mass_mₑ": 28, "effective_density_of_conduction_states_at_300_K_per_cm3": 3.8e+21, "conduction_bottom_at": "near k = (0.33, 0.11, 0)", "distance_to_the_next_conduction_band_eV": 0.0, "hole_mass_mₑ": 32, "hole_masses_by_direction_mₑ": {"in the ab plane": 25, "along c": "over 50"}, "hole_density_of_states_mass_mₑ": 18, "effective_density_of_valence_states_at_300_K_per_cm3": 2e+21, "valence_top_at": "Z", "distance_to_the_next_valence_band_eV": 0.0}, "structure": {"cell": {"a": 9.937, "c": 8.285}, "sites": [["Cs", "2a", 0, 0, 0], ["Cs", "2c", 0, 0.5, 0.1566], ["U", "4e", 0.1972, 0.6972, 0.6502], ["Se", "2b", 0, 0, 0.5], ["Se", "4e", 0.3306, 0.8306, 0.2516], ["O", "4e", 0.1155, 0.6155, 0.4883], ["O", "4e", 0.2302, 0.7302, 0.1578], ["O", "4e", 0.2786, 0.7786, 0.8143], ["O", "4e", 0.3183, 0.8183, 0.4497], ["O", "8f", 0.0101, 0.3003, 0.8001], ["O", "8f", 0.0829, 0.1005, 0.3787]], "relaxed_in": "r²SCAN", "starting_structure": "a measured one from the Crystallography Open Database"}, "ground_state": {"method": "r²SCAN", "program": "dft", "energy_above_hull_meV_per_atom": 0, "magnetic_order": "none"}, "notes_on_the_results": {"notes": ["Electrons, whose edge lies at a point near k = (0.33, 0.11, 0): 69 mₑ in the ab plane and 1100 along c, with a harmonic mean of 100. Their density-of-states mass, with all bands and valleys, is 28.2 mₑ. At the edge's own wavevector, the next band lies 0.02 eV higher. Among the states within 0.1 eV of the edge, that vertical distance falls to zero.", "Holes, whose edge lies at Z: 25.3 mₑ in the ab plane and 69 along c, with a harmonic mean of 32.1. Their density-of-states mass, with all bands and valleys, is 18.3 mₑ. At the edge's own wavevector, the next band lies 0.06 eV lower. Among the states within 0.1 eV of the edge, that vertical distance falls to zero.", "The remaining notes are on the crystal's structure and ground state.", "The ground state's band edges weren't searched for again with spin–orbit coupling, so its gap with that may be too wide."], "on_the_method": {"known_error": "We have no test on bands as narrow as its electrons' and holes', whose masses depend strongly on the functional, and whose real carriers often hop as small polarons."}}, "run_times": {"this_property": ["r²SCAN single point with band energies, 6 runs (46 atoms, 3×3×3 k-mesh): from 12 s (bands at 1 k-point) to 4.2 min (bands at 320 k-points) on 16 vCPUs (AMD EPYC), summing to 11 min.", "BoltzTraP2, band interpolation and Boltzmann transport (46 atoms, 31 bands, 69 irreducible k-points): 5 s on 4 vCPUs (AMD EPYC).", "Together these used 2.9 vCPU-hours."]}}